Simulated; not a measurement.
{"formula": "Sr2PdGa2", "space_group": "C2/m", "property": "relaxed structure and formation energy", "method": {"name": "r²SCAN", "program": "dft", "known_error": "On alloys and other crystals with few anions or none in our tests, it missed measured formation enthalpies by 0.05 eV per atom and volumes by 1.5% on average. Its competing phases and elements may have used any of our builds. Put on one zero, their energies agreed within 0.13 meV per atom in nine of ten, but about one magnetic run in fifty ended in another state."}, "notes": ["The hull is built from a list of measured and predicted phases of these elements, in the same method. Most of those were relaxed by a learned potential and then loosely by DFT, which in a few left the potential's cell as it was.", "In our tests the cohesive energies of 22 transition metals missed by 0.4 eV per atom on average, and a compound carries its elements' errors in proportion.", "The states at the Fermi level are averaged over about 0.1 eV.", "A label such as Sr1 counts that element's sites, in the structure's order.", "The formation energy is relative to fcc Sr (ferromagnetic in r²SCAN, unlike the real metal; the moments lower that metal by about 8 meV per Sr atom), fcc Pd (ferromagnetic in r²SCAN, unlike the real metal; the moments lower that metal by about 10 meV per Pd atom) and α-Ga.", "Our list of phases has no other structure of this formula, so none was compared."], "values": {"formation_energy_eV_per_atom": -0.592, "energy_above_hull_meV_per_atom": 44, "cohesive_energy_eV_per_atom": 3.27, "band_gap_eV": 0.0, "states_at_fermi_level_per_eV_per_atom": 0.6, "unenhanced_sommerfeld_coefficient_mJ_per_K2_per_mol_of_atoms": 1.41, "density_g_per_cm3": 5.33, "volume_Å3_per_atom": 26.23, "magnetic_order": "none", "dimensions_of_bonding": 3, "is_polar": false, "nearest_neighbours_Å": {"Pd–Ga": 2.54, "Sr–Ga": 3.23, "Sr–Pd": 3.3}, "neighbours": {"Sr1": "3 Pd (2 at 3.30 and 1 at 3.35 Å), 7 Ga at 3.32 to 3.60 Å and 3 Sr (1 at 3.66 and 2 at 3.98 Å) [1 more Pd at 3.90 Å]", "Sr2": "6 Ga at 3.23 to 3.44 Å, 2 Pd at 3.30 Å and 6 Sr at 3.98 to 4.11 Å", "Pd": "4 Ga (2 at 2.54, 1 at 2.62 and 1 at 2.67 Å) and 5 Sr (4 at 3.30 and 1 at 3.35 Å)", "Ga1": "3 Pd (2 at 2.54 and 1 at 2.62 Å), 2 Ga at 3.17 Å and 6 Sr at 3.34 to 3.60 Å", "Ga2": "1 Pd at 2.67 Å, 1 Ga at 2.76 Å (Pd–Ga–Ga 117°) and 7 Sr at 3.23 to 3.44 Å"}, "lowest_mixture_of_other_formulas": [{"formula": "Sr3Pd3Ga2", "space_group": "Pnma", "share_of_atoms": 0.533, "formation_energy_eV_per_atom": -0.717, "structure_is_from": "Alexandria"}, {"formula": "SrGa2", "space_group": "P6/mmm", "share_of_atoms": 0.244, "formation_energy_eV_per_atom": -0.602, "structure_is_from": "the Materials Project"}, {"formula": "Sr8Ga7", "space_group": "P2_13", "share_of_atoms": 0.222, "formation_energy_eV_per_atom": -0.481, "structure_is_from": "the Materials Project"}], "energy_above_that_mixture_meV_per_atom": 44}, "structure": {"cell": {"a": 11.629, "b": 4.384, "c": 11.396, "beta": 115.49}, "sites": [["Sr", "4i", 0.008, 0, 0.1641], ["Sr", "4i", 0.1913, 0, 0.6132], ["Pd", "4i", 0.2967, 0, 0.1651], ["Ga", "4i", 0.3082, 0, 0.9404], ["Ga", "4i", 0.4884, 0, 0.6156]], "relaxed_in": "r²SCAN", "before_relaxation": {"source": "a calculated one from the Alexandria database", "space_group": "C2/m", "cell": {"a": 11.416, "b": 4.572, "c": 11.328, "beta": 116.19}, "sites": [["Sr", "4i", 0.0022, 0, 0.1655], ["Sr", "4i", 0.1941, 0, 0.6131], ["Pd", "4i", 0.2877, 0, 0.1573], ["Ga", "4i", 0.3212, 0, 0.9383], ["Ga", "4i", 0.493, 0, 0.6154]]}}, "notes_on_the_results": {"notes": ["DFT reaches this structure both by itself and after a learned potential has taken the relaxation's first steps. No distortion of lower symmetry was looked for, except any that an order of spins or orbitals brings, so the crystal may be unstable against one.", "The relaxed crystal is itself among the listed phases, one from Alexandria.", "No moments survive from a start with parallel spins."]}, "run_times": {"relaxation_and_ground_state": ["The learned potential PET-MAD, first guess at the structure, which DFT may not use (10 atoms): 81 s on 4 vCPUs (AMD EPYC).", "r²SCAN single point, 3 runs (10 atoms): from 15 s (135 k-points, light settings) to 31 s (40 k-points, spin-polarised) on 4 vCPUs (AMD EPYC), summing to 73 s.", "r²SCAN single point, 2 runs (10 atoms): 8 s (135 k-points, spin-polarised, light settings) and 14 s (400 k-points) on 16 vCPUs (AMD EPYC).", "r²SCAN relaxation, 4 runs (10 atoms): from 8 s (64 k-points, 4 steps) to 26 s (400 k-points, 6 steps) on 16 vCPUs (AMD EPYC), summing to 77 s.", "r²SCAN single point with band energies (10 atoms, 200 k-points, bands at 278 k-points): 23 s on 16 vCPUs (AMD EPYC).", "Together these used 43 vCPU-minutes."]}}